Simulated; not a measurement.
{"formula": "Ti3Mn", "space_group": "P4/mmm", "property": "relaxed structure and formation energy", "method": {"name": "r²SCAN", "program": "dft", "known_error": "On alloys and other crystals with few anions or none in our tests, it missed measured formation enthalpies by 0.05 eV per atom and volumes by 1.5% on average. Its competing phases and elements may have used any of our builds. Put on one zero, their energies agreed within 0.13 meV per atom in nine of ten, but about one magnetic run in fifty ended in another state."}, "notes": ["A learned potential took the relaxation's first steps, and DFT finished it. No distortion of lower symmetry was looked for, except any that an order of spins or orbitals brings, so the crystal may be unstable against one.", "The hull is built from a list of measured and predicted phases of these elements, in the same method. Most of those were relaxed by a learned potential and then loosely by DFT, which in a few left the potential's cell as it was.", "In our tests the cohesive energies of 22 transition metals missed by 0.4 eV per atom on average, and a compound carries its elements' errors in proportion.", "The states at the Fermi level are averaged over about 0.1 eV.", "A label such as Ti1 counts that element's sites, in the structure's order.", "The formation energy is relative to ω-Ti (lower in r²SCAN than its usual form) and antiferromagnetic δ-Mn (lower in r²SCAN than its usual form).", "r²SCAN can give a metal moments that are too large, or that the real one lacks, and can choose the wrong order."], "values": {"formation_energy_eV_per_atom": -0.013, "energy_above_hull_meV_per_atom": 49, "cohesive_energy_eV_per_atom": 4.33, "band_gap_eV": 0.0, "states_at_fermi_level_per_eV_per_atom": 0.84, "unenhanced_sommerfeld_coefficient_mJ_per_K2_per_mol_of_atoms": 1.98, "density_g_per_cm3": 5.4, "volume_Å3_per_atom": 15.28, "magnetic_order": "antiferromagnetic", "kind_of_order_is_decided_in_this_method": true, "net_moment_μB_per_formula_unit": 0.0, "dimensions_of_bonding": 3, "is_polar": false, "nearest_neighbours_Å": {"Ti–Mn": 2.55, "Ti–Ti": 2.83}, "neighbours": {"Ti1": "12 Ti (8 at 2.90 and 4 at 3.00 Å)", "Ti2": "4 Mn at 2.55 Å and 9 Ti (1 at 2.83, 4 at 2.90 and 4 at 3.00 Å)", "Mn": "8 Ti at 2.55 Å and 4 Mn at 3.00 Å"}, "lowest_mixture_of_other_formulas": [{"formula": "TiMn", "space_group": "Pm-3m", "share_of_atoms": 0.5, "formation_energy_eV_per_atom": -0.124, "structure_is_by_analogy": true}, {"formula": "Ti", "share_of_atoms": 0.5}], "energy_above_that_mixture_meV_per_atom": 49}, "structure": {"cell": {"a": 3.004, "c": 6.772}, "sites": [["Ti", "1a", 0, 0, 0], ["Ti", "2h", 0.5, 0.5, 0.2907], ["Mn", "1b", 0, 0, 0.5]], "relaxed_in": "r²SCAN", "before_relaxation": {"source": "a calculated one from the Alexandria database", "space_group": "P4/mmm", "cell": {"a": 3.012, "c": 6.687}, "sites": [["Ti", "1a", 0, 0, 0], ["Ti", "2h", 0.5, 0.5, 0.2867], ["Mn", "1b", 0, 0, 0.5]]}}, "notes_on_the_results": {"notes": ["Another structure of this formula, one from Alexandria in space group Immm, lies 47 meV per atom below the crystal. That structure has a formation energy of −0.059 eV per atom and 15.2 Å³ per atom, and is listed with 4 atoms in its primitive cell. On its own mesh of k-points, that structure's gap is zero in r²SCAN."]}, "run_times": {"relaxation_and_ground_state": ["The learned potential PET-OMat, first guess at the structure, which DFT may not use (4 atoms): 14 s on 4 vCPUs (Intel Xeon).", "r²SCAN single point, 14 runs: from 6 s (4 atoms, 648 k-points, light settings) to 32 s (8 atoms, 324 k-points, spin-polarised, light settings) on 4 vCPUs, summing to 4.0 min.", "r²SCAN single point (16 atoms, 192 k-points, spin-polarised, light settings): 16 s on 16 vCPUs (AMD EPYC).", "r²SCAN relaxation, 4 runs (4 atoms): from 6 s (600 k-points, 7 steps) to 35 s (576 k-points, spin-polarised, 15 steps) on 4 vCPUs (AMD EPYC), summing to 63 s.", "r²SCAN relaxation, 4 runs: from 11 s (4 atoms, 3,388 k-points, 6 steps) to 53 s (4 atoms, 3,150 k-points, spin-polarised, 10 steps) on 16 vCPUs, summing to 2.2 min.", "r²SCAN single point, 4 runs (spin-polarised, light settings): from 16 s (4 atoms, 768 k-points) to 8.0 min (8 atoms, 400 k-points) on 4 vCPUs, summing to 9.1 min.", "r²SCAN single point with band energies (8 atoms, 720 k-points, bands at 186 k-points, spin-polarised): 11 s on 16 vCPUs (AMD EPYC).", "Together these used 1.7 vCPU-hours."]}}